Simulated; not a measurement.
{"formula": "Fe3Ni3Pd2", "space_group": "Pmmm", "property": "electric field gradients and quadrupole couplings", "method": {"name": "r²SCAN", "program": "our DFT code", "known_error": "In our tests on 74 crystals, none a known magnet or with a U, 83 quadrupole couplings lay typically 10% from the measured ones, but small ones can be far off, and in four salts with nearly degenerate d orbitals Fe's Mössbauer splittings were mostly 1.6 to 3 times too large."}, "notes": ["The gradients are for atoms at rest. Vzz is the tensor's principal value of largest size. A coupling is the size of eQVzz/h, for the isotope's tabulated quadrupole moment Q (Stone, IAEA, INDC(NDS)-0833, 2021). A site's number counts its element's sites in the structure's order.", "The gradient at Pd is what is left of large parts that cancel. In our repeats of gradients over 0.3 × 10²¹ V/m² that passed our other checks, our DFT code's and VASP's sizes differed by over a quarter at 3 of 36 sites of Pd and 12 of 55 of Pt.", "The gradients are those of the magnetic state, whose order, uneven filling of the orbitals or slight distortion can give a site a gradient or an asymmetry that the structure's symmetry forbids. Where it makes a site's atoms differ, the largest is given. An NQR line leaves out the hyperfine field of that order, which would split it.", "The remaining notes are on the crystal's structure and ground state.", "r²SCAN puts the magnetic metals Cr, Fe and Co too low in energy beside many of their compounds, so one that has been made can seem unstable, most of all where that element is among its competing phases.", "r²SCAN can give a metal moments that are too large, or that the real one lacks, and can choose the wrong order."], "caution": "Some of these results are doubtful; see the notes after them.", "values": {"sites": {"Fe1": {"Vzz_1e21_V_per_m2": 5.49, "asymmetry": 0.17}, "Fe2": {"Vzz_1e21_V_per_m2": -0.88, "asymmetry": 0.89}, "Ni1": {"Vzz_1e21_V_per_m2": -1.45, "asymmetry": 0.13, "Vzz_axis": "along c", "isotope": "61Ni", "quadrupole_coupling_size_MHz": 5.68, "highest_NQR_line_MHz": 2.85}, "Ni2": {"Vzz_1e21_V_per_m2": -0.72, "asymmetry": 0.26, "Vzz_axis": "along b", "isotope": "61Ni", "quadrupole_coupling_size_MHz": 2.83, "highest_NQR_line_MHz": 1.43}, "Ni3": {"Vzz_1e21_V_per_m2": -1.17, "asymmetry": 0.03, "Vzz_axis": "along c", "isotope": "61Ni", "quadrupole_coupling_size_MHz": 4.6, "highest_NQR_line_MHz": 2.3}, "Pd": {"Vzz_1e21_V_per_m2": 0.12, "asymmetry": 0.82, "isotope": "105Pd", "quadrupole_coupling_size_MHz": 1.93, "highest_NQR_line_MHz": 0.525}}}, "structure": {"cell": {"a": 3.654, "b": 3.69, "c": 7.3}, "sites": [["Fe", "1a", 0, 0, 0], ["Fe", "2s", 0.5, 0, 0.2539], ["Ni", "1c", 0, 0, 0.5], ["Ni", "1f", 0.5, 0.5, 0], ["Ni", "1h", 0.5, 0.5, 0.5], ["Pd", "2r", 0, 0.5, 0.2533]], "relaxed_in": "r²SCAN", "starting_structure": "a calculated one from the Alexandria database"}, "ground_state": {"method": "r²SCAN", "program": "our DFT code", "energy_above_hull_meV_per_atom": 39, "magnetic_order": "ferromagnetic"}, "notes_on_the_results": {"notes": ["By Löwdin's projections, Ni1's d orbitals hold 8.81 electrons, and dxy + dx²−y² − (dxz + dyz)/2 − dz² is −0.03, with z along the axis of Vzz; Ni2's d orbitals hold 8.80 electrons, and dxy + dx²−y² − (dxz + dyz)/2 − dz² is −0.05, with z along the axis of Vzz; Ni3's d orbitals hold 8.81 electrons, and dxy + dx²−y² − (dxz + dyz)/2 − dz² is −0.02, with z along the axis of Vzz. These counts move charge from anions to cations, so they compare only between sites with like neighbours, and to about 0.03 electron. A positive imbalance makes Vzz more positive, but uneven p orbitals, which aren't counted, often outweigh it.", "The gradient at Ni1, Ni2 and Ni3 is less sure than the known error says. In our repeats of gradients over 0.3 × 10²¹ V/m² that passed our other checks, our DFT code's and VASP's sizes differed by over a quarter at 17 of 48 sites of Ni and 12 of 44 of Ir, against 4% of all others.", "At Fe1, Fe2 and Pd, a coarser mesh of k-points may change the gradient by up to a quarter, or by 0.04 × 10²¹ V/m² where it is small.", "Where the asymmetry is near 1, Vzz's sign and axis say little."]}, "run_times": {"this_property": ["Our DFT code, r²SCAN single point with electric field gradients, 2 runs (8 atoms, spin-polarised): 75 s (1,872 k-points) and 1.8 min (3,840 k-points) on 16 vCPUs (AMD EPYC).", "Our DFT code, r²SCAN single point (8 atoms, 900 k-points, spin-polarised): 43 s on 16 vCPUs (AMD EPYC).", "Together these used 60 vCPU-minutes."]}}